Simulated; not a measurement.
{"layers_of": "Cp", "formula": "C5H5", "series": "Only the coverage changes.", "abbreviations": {"Cp": "cyclopentadienyl, C5H5"}, "face": "CsCl-type RuSi(110)", "about": "Part of a network of reactions for the thermal atomic layer deposition of RuSi on itself. The slab was cut from the crystal at rev-vdW-DF2's lattice (a = 2.931 Å), and is 6.3 Å thick, with its lowest 50% of atoms held and Ru and Si outermost. In rev-vdW-DF2 it had the lowest surface energy of 8 endings of 5 low-index faces that aren't polar, each in its smallest cell, at chemical potentials midway between those of the film's equilibria with its two neighbouring solids. In rev-vdW-DF2's tests of this slab with Cl, CO and an adatom, a finer k-mesh than the energies' moved an energy of adsorption by up to 0.03 eV (1.5%), a wider cell (where the site was the same) by 0.02 eV (1.1%), and more held layers by 0.04 eV (2.2%), where the percentages are of those energies' mean size. The film is taken to be this form of the crystal, though it may grow in another, or be amorphous.", "method": "Plane-wave PAW DFT in our DFT code. rev-vdW-DF2 made the structures and vibrations, from starts that learned potentials proposed, and r²SCAN+rVV10, optB88-vdW and RPBE are single points on those structures. optB88-vdW is close kin to rev-vdW-DF2, so their agreement shows little. RPBE has no dispersion, so it binds large fragments too weakly, to the slab and to each other. A star marks what is adsorbed. Energies are electronic, with no zero-point energy unless they say so. PET-MAD ran with D3 dispersion. The slab is Ru32Si32, with its lowest 32 atoms held, in a cell of 0.97 nm² by 25 Å, with a dipole correction. Its k-mesh is 2×2 shifted for structures and 3×3 for energies, which are extrapolated from a Gaussian smearing of 0.2 eV. Each energy had a search for lower electronic states. rev-vdW-DF2's also tested for a magnet, and the other methods have spin only where it found one. Each layer is the lowest that was found with every copy whole and touching the slab, and with no atom of the slab over about 1.8 Å from its site. It has to repeat with the cell, so an order that doesn't fit is missed. Copies may not come within bonding distance, of about 1.25 single bonds, except by metal, Si or B atoms, or as bare P. Nothing here tests a layer against breaking up, or against a compound of the film. The cell holds only a few copies, and some counts can't pack evenly in it. So where the binding jumps, and by how much, depends on the cell as well as on the ligand. ", "known_errors": ["Against 9 binding energies of H, O and small molecules on Ru, Rh and Ir, derived from measurements, the mean absolute error was 0.33 eV (29% of the mean size) in rev-vdW-DF2, 0.49 (43%) in r²SCAN+rVV10, 0.33 (29%) in optB88-vdW and 0.29 (25%) in RPBE. In rev-vdW-DF2, all of them were too strong. RPBE's error is mostly that of NH₃ and two alkanes, which it binds too weakly or not at all. In rev-vdW-DF2, 7 differences between them of over 0.2 eV (0.61 on average) were 25% off, and 100% had the right sign. So rev-vdW-DF2 missed our pass mark (0.2 eV and 25%, with differences under 50% off and 85% right in sign). Trends between faces are barely tested. No measured case had a halogen, a precursor or a large ligand, or was on Mo or a compound.", "Against the 7 densest layers seen in vacuum on Ru and Rh, the mean absolute error was 0.10 of a layer (17% of the mean size) in rev-vdW-DF2, 0.14 (23%) in r²SCAN+rVV10, 0.10 (17%) in optB88-vdW and 0.08 (14%) in RPBE. Ours end where one more molecule binds by under 30 kT, partly at assumed temperatures, and Cl's and Br's were 56% and 31% too dense in rev-vdW-DF2, though slow sticking may limit the measured ones. Against 2 measured falls of binding with coverage on Ru, the mean absolute error was 0.18 eV (41% of the mean size) in rev-vdW-DF2, 0.15 (34%) in r²SCAN+rVV10, 0.18 (40%) in optB88-vdW and 0.07 (16%) in RPBE. So rev-vdW-DF2 met our pass mark (20% in the layers, and 0.2 eV and 50% in the falls). No measured case was of a large ligand, or on Mo or a compound.", "For 42 random fragments and faces, a search twice as long from another seed differed by 0.010 eV a copy on average over 216 counts (4% of their mean change with coverage), and 0.24 at worst, where no atom of the slab had moved by over 0.8 Å. Where one had, it was 0.037 eV a copy on average over 69 counts (11% of their mean change with coverage), and 0.23 at worst.", "In 54 random cases with no spin in the narrower cells, VASP's r²SCAN+rVV10 gave the changes in a copy's mean energy with coverage within 0.011 eV of this program's on average (2.4% of their mean size), and 0.05 eV at worst."], "search": "At each count the learned potential PET-MAD began 64 to 96 relaxations, of ordered and random arrangements and of changes to the lowest. Another learned potential also ranked the lowest, with short anneals. DFT relaxed up to 4 of each count, and a lower one may exist.", "reaction": "5 CH4(g) → (Cp)* + 7.5 H2(g)", "how_to_read": "A further copy's energy is the mean for those added since the row before. Structures have z from the clean slab's highest atom, and leave out H. Distances between copies leave out H.", "clean_face_in_rev-vdW-DF2": {"sides_Å": [[10.15, 0.0], [-3.38, 9.57]], "repeats_of_its_smallest_cell": 8, "work_function_eV": 5.14, "highest_atoms_Å": "Si 6.77 5.98 -2.09; Si 1.69 5.98 -2.09; Si 5.08 3.59 -2.09; Si 8.46 1.20 -2.09; Si 0.00 3.59 -2.09; Si 3.38 1.20 -2.09; Si 3.38 8.38 -2.09; Si -1.69 8.37 -2.09; Ru 4.23 5.98 -2.18; Ru -0.85 5.98 -2.18; Ru 2.54 3.59 -2.18; Ru 5.92 1.20 -2.18; Ru 7.61 3.59 -2.18; Ru 0.85 1.20 -2.18; Ru 0.85 8.37 -2.18; Ru 5.92 8.37 -2.18; Si 5.08 7.18 0.00; Si 0.00 7.18 0.00; Si 3.39 4.79 0.00; Si 6.77 2.39 0.00; Si -1.69 4.79 0.00; Si 1.69 2.39 0.00; Si 5.08 0.00 0.00; Si 0.00 0.00 0.00; Ru 5.92 4.79 -0.15; Ru 0.85 4.79 -0.15; Ru 4.23 2.39 -0.15; Ru 7.62 0.00 -0.15; Ru -0.85 2.39 -0.15; Ru 2.54 0.00 -0.15; Ru 2.54 7.18 -0.15; Ru -2.54 7.18 -0.15"}, "layers": [{"copies": 1, "per_nm²": 1.0, "each_further_copy_eV": {"rev-vdW-DF2": 5.1, "r²SCAN+rVV10": 5.81, "optB88-vdW": 5.18, "RPBE": 6.88, "range": "1.78 eV, 31% of their mean size (0.71 eV without RPBE)", "signs": "agree"}, "in_rev-vdW-DF2": {"copies_by_their_bonds": {"C to 1 Ru (×4); C to 1 Si": 1}, "bonds_to_the_slab_Å": {"C–Ru": "2.33 to 2.34", "C–Si": "1.96"}, "mean_bader_charge_e": -0.69, "work_function_eV": 4.32, "largest_move_of_a_slab_atom_Å": 0.28, "structure_Å": "C 1.67 6.90 2.17; C 3.03 6.49 2.17; C 3.10 4.99 2.15; C 1.66 4.55 2.17; C 0.82 5.69 2.17"}}, {"copies": 2, "per_nm²": 2.1, "each_further_copy_eV": {"rev-vdW-DF2": 5.0, "r²SCAN+rVV10": 5.68, "optB88-vdW": 5.1, "RPBE": 6.98, "range": "1.98 eV, 35% of their mean size (0.68 eV without RPBE)", "signs": "agree"}, "mean_of_all_copies_eV": {"rev-vdW-DF2": 5.05, "r²SCAN+rVV10": 5.74, "optB88-vdW": 5.14, "RPBE": 6.93}, "in_rev-vdW-DF2": {"copies_by_their_bonds": {"C to 1 Ru (×4); C to 1 Si": 2}, "bonds_to_the_slab_Å": {"C–Ru": "2.32 to 2.33", "C–Si": "1.96"}, "to_the_nearest_other_copy_Å": "3.85", "mean_bader_charge_e": -0.77, "work_function_eV": 3.91, "largest_move_of_a_slab_atom_Å": 0.21, "structure_Å": "C -3.11 9.38 2.07; C -3.04 7.88 2.12; C -1.69 7.47 2.16; C -0.83 8.67 2.16; C -1.67 9.81 2.12; C 6.49 2.58 2.07; C 5.05 2.15 2.12; C 4.22 3.29 2.15; C 5.07 4.50 2.16; C 6.43 4.09 2.12"}}, {"copies": 3, "per_nm²": 3.1, "each_further_copy_eV": {"rev-vdW-DF2": 5.9, "r²SCAN+rVV10": 6.62, "optB88-vdW": 5.78, "RPBE": 7.53, "range": "1.75 eV, 27% of their mean size (0.84 eV without RPBE)", "signs": "agree"}, "mean_of_all_copies_eV": {"rev-vdW-DF2": 5.33, "r²SCAN+rVV10": 6.04, "optB88-vdW": 5.36, "RPBE": 7.13}, "in_rev-vdW-DF2": {"copies_by_their_bonds": {"C to 1 Ru (×4); C to 1 Si": 2, "C to 1 Ru": 1}, "bonds_to_the_slab_Å": {"C–Ru": "2.26 to 2.35", "C–Si": "1.96"}, "to_the_nearest_other_copy_Å": "3.27 to 3.55", "mean_bader_charge_e": -0.62, "work_function_eV": 4.18, "largest_move_of_a_slab_atom_Å": 0.23, "structure_Å": "C 2.06 8.49 4.00; C 1.35 7.23 4.06; C 1.77 6.43 3.02; C 2.78 7.16 2.25; C 2.92 8.45 2.94; C -3.14 9.36 2.09; C -3.06 7.86 2.13; C -1.71 7.46 2.15; C -0.86 8.68 2.14; C -1.71 9.81 2.12; C 6.52 2.52 2.02; C 5.08 2.10 2.09; C 4.26 3.25 2.16; C 5.12 4.44 2.16; C 6.47 4.02 2.09"}}, {"copies": 4, "per_nm²": 4.1, "each_further_copy_eV": {"rev-vdW-DF2": 5.98, "r²SCAN+rVV10": 6.68, "optB88-vdW": 5.8, "RPBE": 8.13, "range": "2.33 eV, 35% of their mean size (0.88 eV without RPBE)", "signs": "agree"}, "mean_of_all_copies_eV": {"rev-vdW-DF2": 5.49, "r²SCAN+rVV10": 6.2, "optB88-vdW": 5.47, "RPBE": 7.38}, "in_rev-vdW-DF2": {"copies_by_their_bonds": {"C to 1 Ru (×2)": 4}, "bonds_to_the_slab_Å": {"C–Ru": "2.31 to 2.36"}, "to_the_nearest_other_copy_Å": "3.24", "mean_bader_charge_e": -0.3, "work_function_eV": 4.32, "largest_move_of_a_slab_atom_Å": 0.15, "structure_Å": "C 4.03 4.72 3.36; C 3.61 3.44 2.99; C 4.61 2.81 2.19; C 5.73 3.77 2.12; C 5.33 4.93 2.83; C -2.74 9.50 3.36; C -3.16 8.23 2.99; C -2.16 7.60 2.18; C -1.04 8.56 2.12; C -1.45 9.72 2.83; C 3.04 9.82 2.99; C 1.97 8.99 3.36; C 2.20 7.70 2.83; C 3.44 7.70 2.12; C 3.96 9.08 2.18; C 0.05 2.92 2.12; C -1.18 2.92 2.84; C -1.41 4.21 3.36; C -0.34 5.03 2.99; C 0.58 4.30 2.18"}}], "denser_layers": "With 5 copies PET-MAD's relaxations left no such layer: two copies came within bonding distance (23 starts); a copy rose out of contact with the slab (9 starts). DFT didn't try that count. So the last row is where the search ended, and a real layer may saturate before or after it.", "whether_the_methods_agree_on_further_copies": {"margin_eV": 0.05, "on_each_member's_sign": {"agree": 4, "disagree": 0}, "on_each_pair's_order": {"agree": 4, "disagree": 1, "too_close_to_tell": 1}}, "run_times": ["a search for a fragment's layers with the learned potential PET-MAD (124 atoms): 1,760 s on 16 vCPUs (AMD EPYC).", "anneals by molecular dynamics, and relaxations with a learned potential, and not DFT, 4 runs (74 to 104 atoms): 95 to 140 s each on one shared H100.", "relaxations with a learned potential, and not DFT, 4 runs (74 to 104 atoms): 2 s each on one shared H100.", "rev-vdW-DF2 relaxation of a slab in our DFT code, 17 runs (64 to 104 atoms): 22 to 336 s each on 16 vCPUs (AMD EPYC).", "rev-vdW-DF2 single point on a slab in our DFT code, with a search for lower electronic states, 6 runs (64 to 104 atoms): 13 to 367 s each on 16 vCPUs (AMD EPYC).", "r²SCAN+rVV10 single point on a slab in our DFT code, with a search for lower electronic states, 5 runs (64 to 104 atoms): 79 to 180 s each on 16 vCPUs (AMD EPYC).", "optB88-vdW single point on a slab in our DFT code, with a search for lower electronic states, 5 runs (64 to 104 atoms): 22 to 65 s each on 16 vCPUs (AMD EPYC).", "RPBE single point on a slab in our DFT code, with a search for lower electronic states, 5 runs (64 to 104 atoms): 19 to 42 s each on 16 vCPUs (AMD EPYC)."]}